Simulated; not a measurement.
{"formula": "Li5Br4Cl", "space_group": "P3m1", "property": "relaxed structure and formation energy", "method": {"name": "r²SCAN", "program": "dft", "known_error": "On oxides and halides in our tests, it missed measured formation enthalpies by 0.07 eV per atom and volumes by 1% on average. Its competing phases and elements may have used any of our builds. Put on one zero, their energies agreed within 0.13 meV per atom in nine of ten, but about one magnetic run in fifty ended in another state."}, "notes": ["A learned potential took the relaxation's first steps, and DFT finished it. No distortion of lower symmetry was looked for, except any that an order of spins or orbitals brings, so the crystal may be unstable against one.", "The hull is built from a list of measured and predicted phases of these elements, in the same method. Most of those were relaxed by a learned potential and then loosely by DFT, which in a few left the potential's cell as it was.", "A label such as Li1 counts that element's sites, in the structure's order.", "The formation energy is relative to bcc Li, solid Br₂ and Cl₂ molecules.", "Our list of phases has no other structure of this formula, so none was compared.", "The gap of a halide in r²SCAN is typically 25 to 35% too narrow, by our tests."], "values": {"formation_energy_eV_per_atom": -1.804, "energy_above_hull_meV_per_atom": 5, "cohesive_energy_eV_per_atom": 3.25, "band_gap_eV": 5.56, "gap_is_direct": true, "least_direct_gap_eV": 5.56, "density_g_per_cm3": 2.69, "volume_Å3_per_atom": 24.09, "magnetic_order": "none", "dimensions_of_bonding": 3, "is_polar": true, "nearest_neighbours_Å": {"Li–Cl": 2.35, "Li–Br": 2.51}, "neighbours": {"Li1 and Li2": "3 Cl at 2.45 Å and 1 Br at 2.55 Å [LiCl₃Br tetrahedron, angles 105 to 114°]", "Li3, Li4, Li5, Li8, Li9 and Li10": "4 Br at 2.51 to 2.54 Å [LiBr₄ tetrahedron]", "Li6 and Li7": "1 Cl at 2.35 Å and 3 Br at 2.52 Å [LiClBr₃ tetrahedron]", "Br1, Br2, Br3, Br4, Br5, Br6, Br7 and Br8": "4 Li at 2.51 to 2.55 Å", "Cl1 and Cl2": "4 Li at 2.35 to 2.45 Å"}, "shortest_distances_of_other_pairs_Å": {"Li–Li": 3.8}, "lowest_mixture_of_other_formulas": [{"formula": "LiBr", "space_group": "P6_3mc", "share_of_atoms": 0.8, "formation_energy_eV_per_atom": -1.743, "structure_is_from": "the Materials Project"}, {"formula": "LiCl", "space_group": "Fm-3m", "share_of_atoms": 0.2, "formation_energy_eV_per_atom": -2.071, "structure_is_from": "the Materials Project"}], "energy_above_that_mixture_meV_per_atom": 5}, "structure": {"cell": {"a": 4.107, "c": 32.993}, "sites": [["Li", "1a", 0, 0, 0], ["Li", "1a", 0, 0, 0.1928], ["Li", "1a", 0, 0, 0.3854], ["Li", "1a", 0, 0, 0.5902], ["Li", "1a", 0, 0, 0.795], ["Li", "1b", "1/3", "2/3", 0.0901], ["Li", "1b", "1/3", "2/3", 0.2829], ["Li", "1b", "1/3", "2/3", 0.4878], ["Li", "1b", "1/3", "2/3", 0.6926], ["Li", "1b", "1/3", "2/3", 0.8974], ["Br", "1a", 0, 0, 0.1156], ["Br", "1a", 0, 0, 0.3084], ["Br", "1a", 0, 0, 0.5132], ["Br", "1a", 0, 0, 0.718], ["Br", "1a", 0, 0, 0.9228], ["Br", "1b", "1/3", "2/3", 0.4108], ["Br", "1b", "1/3", "2/3", 0.6156], ["Br", "1b", "1/3", "2/3", 0.8204], ["Cl", "1b", "1/3", "2/3", 0.0189], ["Cl", "1b", "1/3", "2/3", 0.2117]], "relaxed_in": "r²SCAN", "before_relaxation": {"source": "a calculated one from the Alexandria database", "space_group": "P3m1", "cell": {"a": 4.143, "c": 33.408}, "sites": [["Li", "1a", 0, 0, 0], ["Li", "1a", 0, 0, 0.1924], ["Li", "1a", 0, 0, 0.3849], ["Li", "1a", 0, 0, 0.5896], ["Li", "1a", 0, 0, 0.7941], ["Li", "1b", "1/3", "2/3", 0.0897], ["Li", "1b", "1/3", "2/3", 0.2827], ["Li", "1b", "1/3", "2/3", 0.4872], ["Li", "1b", "1/3", "2/3", 0.6917], ["Li", "1b", "1/3", "2/3", 0.8967], ["Br", "1a", 0, 0, 0.115], ["Br", "1a", 0, 0, 0.3082], ["Br", "1a", 0, 0, 0.5131], ["Br", "1a", 0, 0, 0.7175], ["Br", "1a", 0, 0, 0.9224], ["Br", "1b", "1/3", "2/3", 0.4107], ["Br", "1b", "1/3", "2/3", 0.6153], ["Br", "1b", "1/3", "2/3", 0.8199], ["Cl", "1b", "1/3", "2/3", 0.0185], ["Cl", "1b", "1/3", "2/3", 0.2114]]}}, "notes_on_the_results": {"notes": ["Through its 1 to 4 Br and 0 to 3 Cl, each Li shares corners with 12 Li (Li–Cl/Br–Li 105 to 114°).", "The LiBr in the mixture lies 7 meV per atom below its usual form, which is in space group Fm-3m (COD 9008664).", "The relaxed crystal is itself among the listed phases, one from Alexandria.", "No moments survive from a start with parallel spins.", "The band gap is direct, at Γ."]}, "run_times": {"relaxation_and_ground_state": ["The learned potential PET-MAD, first guess at the structure, which DFT may not use (20 atoms): 10 s on 4 vCPUs (AMD EPYC).", "r²SCAN single point (20 atoms, 36 k-points, spin-polarised): 20 s on 4 vCPUs (Intel Xeon).", "r²SCAN single point (20 atoms, 144 k-points): 5 s on 16 vCPUs (AMD EPYC).", "r²SCAN relaxation (20 atoms, 36 k-points, 4 steps): 6 s on 16 vCPUs (AMD EPYC).", "r²SCAN single point with band energies (20 atoms, 36 k-points, bands at 26 k-points): 5 s on 16 vCPUs (AMD EPYC).", "r²SCAN single point with band energies (20 atoms, 36 k-points, bands at 6 k-points): 13 s on 4 vCPUs (Intel Xeon).", "Together these used 7.1 vCPU-minutes."]}}